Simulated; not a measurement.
{"formula": "AlUTiO6", "space_group": "P-31c", "property": "altermagnetism and spin splitting", "method": {"name": "r²SCAN+U (U = 1 eV on uranium and 1.4 eV on Ti)", "program": "dft", "known_error": "Its classing of a given order agreed with a second analysis for all 137 antiferromagnets in our tests, and r²SCAN overstated the largest splitting by 40% in the one metal that we set against photoemission (Yang et al., arXiv:2405.12575)."}, "notes": ["In the calculated order, spins are opposed in all of the U–U pairs at 4.70 Å and in none at 4.98 Å. The real crystal's pattern can be another.", "The remaining notes are on the crystal's structure and ground state.", "The moments on uranium are the spins alone, without the orbital moment, which opposes the spin and is usually as large or larger. The real moments on uranium, and their order, may be quite different, or they may vanish.", "In our tests on UO₂, CeO₂ and CeF₃, the gap in r²SCAN+U was about 1 to 3 eV too narrow (against the measured gaps in Chen and Kaltsoyannis, J. Phys. Chem. C 126, 11426, 2022; Lukens et al., Chemical Science, 2023; and Itoh et al., Journal of Luminescence, 2009).", "With spin–orbit coupling a gap in r²SCAN+U is usually too narrow, so it needn't be nearer the real one than the gap without.", "r²SCAN+U can choose the wrong magnetic order, or give one to a crystal that really has none."], "values": {"is_altermagnet": true, "largest_spin_moment_within_a_sphere_μB": 0.93, "wave_type": "g", "mean_splitting_in_the_top_1_eV_of_filled_states_eV": 0.001, "mean_splitting_in_the_bottom_1_eV_of_empty_states_eV": 0.016, "largest_splitting_in_those_filled_states_eV": 0.018, "is_clearly_below_other_sorts_of_order": true, "best_other_order_less_best_altermagnet_meV_per_magnetic_atom": 0.6}, "structure": {"cell": {"a": 4.978, "c": 9.406}, "sites": [["Al", "2c", "1/3", "2/3", 0.25], ["U", "2b", 0, 0, 0], ["Ti", "2d", "2/3", "1/3", 0.25], ["O", "12i", 0.0081, 0.356, 0.1378]], "relaxed_in": "r²SCAN+U (U = 1 eV on uranium and 1.4 eV on Ti)", "starting_structure": "a calculated one from the Alexandria database"}, "ground_state": {"method": "r²SCAN+U", "program": "dft", "energy_above_hull_meV_per_atom": 5, "magnetic_order": "antiferromagnetic"}, "notes_on_the_results": {"notes": ["It is an altermagnet, of g-wave type. No translation or inversion takes one spin's atoms to the other's, but a twofold rotation does. So the two spins' bands are split, with a sign that changes across four surfaces through Γ. Of the orders that were searched, the best that isn't an altermagnet lies 0.6 meV per U higher. That compares the best order of each sort on the structure and k-points of the search's rougher runs, and so leaves out what each gains by relaxing. An order that alternates from cell to cell is no altermagnet. For each of the 3 distinct ways to double the cell, the one that is most like this order was also run, with no atom moved from this order's own relaxed structure. The lowest of those, which alternates across the (001) planes, lies 0.6 meV per U higher. The energy that is given for the best other order counts the lowest of the doubled cells too.", "The splittings leave out spin–orbit coupling, and are between each band and the same band of the other spin at its k-point. A mean splitting is over a mesh of 1,009 k-points that is skewed to keep off the planes where symmetry allows no splitting. The largest splitting found in the top 1 eV of the filled states is 0.018 eV, between −1.01 and −0.99 eV from the valence top, at a point near k = (0.22, 0.06, 0.44). Bands are paired in order of energy, which understates a splitting where they cross. Here k is in the reciprocal axes of the conventional cell."]}, "run_times": {"this_property": ["r²SCAN+U single point with band energies, 2 runs (18 atoms, 256 k-points, bands at 252 k-points, spin-polarised): 53 to 58 s each on 16 vCPUs (Intel Xeon).", "r²SCAN+U single point, 4 runs (spin-polarised): from 19 s (18 atoms, 144 k-points) to 72 s (36 atoms, 72 k-points) on 16 vCPUs (Intel Xeon), summing to 3.5 min.", "Together these used 86 vCPU-minutes."]}}